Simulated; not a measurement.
{"material": "Sc₃In on AlN(000-1)", "family": "contacts to nitride semiconductors", "design": {"semiconductor": "AlN", "face": "(000-1)", "contact": "Sc3In"}, "name": "Sc₃In on AlN(000-1)", "semiconductor": "AlN", "semiconductor_face": "(000-1)", "contact": "Sc3In", "contact_structure": "relaxed from COD 2310365", "contact_space_group": "P6_3/mmc", "spin": "none, so any magnetic order is left out", "terminating_element": null, "segregated_element": null, "method": "Periodic cells of alternating semiconductor and contact, each with two interfaces and its own orientation of the contact, which takes the strain. The learned potential PET-MAD chose each cell's endings and arrangement. Our DFT code then relaxed all but the semiconductor's middle in r²SCAN (PAW, 480 eV). A barrier joins r²SCAN's Fermi level to the bulk's HSE06 band edges through the electrostatic potential in that middle, with spin–orbit coupling in the valence edge. It is the named face's, and the interface energy is the mean of that face's and the opposite one's. The interface energy is against the bulk semiconductor and the strained contact, whose strain energy is the learned potential's, at the chemical potentials given, which are in the middle of any range that is left free, and against the pure element for any added atoms. That with no reservoir has each cell at the potentials that favour it least, of those that the two crystals allow. A relaxation has settled once its forces are under 0.12 eV/Å and the next step promises under 0.03 eV, or once they are under 0.35 eV/Å and two steps have gained under 0.03 eV.", "check_against_measurements": {"summary": "This method failed its comparison with measurements on such contacts. Against published electron barriers of 13 contacts on GaN and AlN, it was 1.16 eV off (root mean square), though studies of n-type and p-type layers differ by more than that among themselves. Within one study, the difference between two contacts was 1.00 eV off, which is worse than the 0.42 eV of predicting none. AlGaN₂, BN, most compounds and interface energies are unchecked. That comparison came before the search was made to favour stoichiometric faces, and a rerun of most of its cases was still worse than predicting none. The calculated gaps of GaN and AlN are 3.15 and 5.61 eV, against a measured 3.43 (Liu et al., MRS Proceedings) and 6.02 (Physical Review B 82, 075208, 2010). So these values are this method's, and aren't known to be a real contact's.", "properties": {}}, "notes": ["on this polar face the barrier is rough, as the potential's slope in the semiconductor's middle is followed in a straight line to the face", "every interface is clean and at 0 K; the search lets the outer 3 to 4 Å of each crystal mix, which for a reactive metal can take up most or all of the contact, as that may be only 11 Å thick", "the search is short and can miss the lowest arrangement, and the barriers have no image lowering or band bending", "the k-mesh is shifted to leave out the zone's centre, so states at a band's very edge aren't sampled; a negative barrier means that the Fermi level lies in the band, and its size is rough", "VASP supplied the band edges' small steps from the k-mesh to the true extrema, and the spin–orbit shift", "in choosing the cells, any more or less N than a stoichiometric face has was priced at whichever end of the semiconductor's range of chemical potentials favours it least", "the search could add or remove outer atoms, so the element that meets the contact needn't be the one that usually ends this face"], "caution": "Some of these results are doubtful; see the notes after them.", "electron_barrier_eV": 0.78, "hole_barrier_eV": 4.83, "hse06_band_gap_eV": 5.61, "interface_energy_J_per_m2": -0.36, "interface_energy_with_no_reservoir_J_per_m2": 0.66, "values_are": "means over the cells", "cells_without_a_result": 0, "barrier_standard_error_eV": 0.27, "barrier_standard_error_is": "from the 0.27 eV by which such a contact's cells usually scatter", "chemical_potentials_against_the_elements_eV": {"Al": -1.63, "N": -1.63, "Sc": -0.24, "In": -0.73}, "cells": [{"contact_face": "(0001)", "contact_strains_percent": [-3.5, -3.5], "area_angstrom2": 33.4, "formula": "Al36In6N38Sc22", "electron_barrier_eV": 0.78, "hole_barrier_eV": 4.83, "interface_energy_J_per_m2": -0.36, "rough_electron_barrier_at_the_opposite_face_eV": 2.73, "k_mesh": [6, 6, 1], "largest_force_eV_per_angstrom": 0.115, "relaxation_settled": true, "thickest_mixed_layer_angstrom": 1.5, "contact_atoms": 28, "contact_atoms_over_3.6_angstrom_from_the_semiconductors": 17, "structure_from_the_learned_potential": {"lattice_angstrom": [[6.212, 0.0, 0.0], [3.106, 5.38, 0.0], [3.081, 0.023, 40.896]], "species": ["In", "Sc", "Sc", "Sc", "In", "Sc", "Sc", "Sc", "N", "Al", "Al", "Al", "Al", "N", "N", "N", "N", "Al", "Al", "Al", "Al", "N", "N", "N", "N", "Al", "Al", "Al", "Al", "N", "N", "N", "N", "Al", "Al", "Al", "Al", "N", "N", "N", "N", "Al", "Al", "Al", "Al", "N", "N", "N", "N", "Al", "Al", "Al", "Al", "N", "N", "N", "N", "Al", "Al", "Al", "Al", "N", "N", "N", "N", "Al", "Al", "Al", "Al", "N", "N", "N", "N", "Al", "Al", "Al", "Al", "N", "N", "N", "N", "Sc", "Sc", "Sc", "Sc", "N", "Sc", "Sc", "Sc", "In", "In", "Sc", "Sc", "Sc", "In", "Sc", "Sc", "Sc", "In", "Sc", "Sc", "Sc"], "cartesian_positions_angstrom": [[1.575, 2.669, -15.679], [6.234, 5.361, -15.644], [3.126, 5.36, -15.644], [4.677, 2.67, -15.637], [4.679, 0.877, -12.957], [1.568, 0.838, -12.924], [6.186, 3.592, -12.916], [3.159, 3.59, -12.912], [1.565, 2.672, -12.088], [6.213, 5.378, -10.255], [4.663, 2.69, -10.251], [6.208, 0.004, -10.254], [1.557, 2.685, -10.229], [3.109, 3.588, -9.676], [6.215, 3.585, -9.673], [1.553, 0.892, -9.67], [4.657, 0.898, -9.644], [3.11, 3.589, -7.736], [6.21, 3.588, -7.735], [1.553, 0.892, -7.735], [4.658, 0.897, -7.728], [7.766, 2.689, -7.189], [3.107, 5.378, -7.176], [4.66, 2.692, -7.177], [6.211, 5.378, -7.176], [0.001, -0.001, -5.258], [7.766, 2.689, -5.264], [6.212, 5.379, -5.258], [4.66, 2.69, -5.259], [4.659, 0.896, -4.691], [6.213, 3.585, -4.692], [1.553, 0.897, -4.692], [3.105, 3.585, -4.692], [4.659, 0.897, -2.781], [6.212, 3.586, -2.781], [1.553, 0.897, -2.781], [3.106, 3.586, -2.781], [0.0, 0.0, -2.193], [7.765, 2.69, -2.193], [6.212, 5.38, -2.193], [4.659, 2.69, -2.193], [0.0, 0.0, -0.294], [7.765, 2.69, -0.294], [6.212, 5.38, -0.294], [4.659, 2.69, -0.294], [4.659, 0.897, 0.294], [6.212, 3.586, 0.294], [1.553, 0.897, 0.294], [3.106, 3.586, 0.294], [4.659, 0.897, 2.193], [6.212, 3.586, 2.193], [1.553, 0.897, 2.193], [3.106, 3.586, 2.193], [0.0, 0.0, 2.781], [7.765, 2.69, 2.781], [6.212, 5.38, 2.781], [4.659, 2.69, 2.781], [0.0, 0.0, 4.66], [7.766, 2.691, 4.66], [6.213, 5.38, 4.661], [4.66, 2.69, 4.66], [4.659, 0.897, 5.293], [6.211, 3.586, 5.293], [1.553, 0.896, 5.289], [3.106, 3.586, 5.293], [1.552, 0.897, 7.152], [6.209, 3.586, 7.16], [4.658, 0.9, 7.16], [3.107, 3.586, 7.16], [0.002, 0.002, 7.8], [1.553, 2.688, 7.8], [3.103, 0.002, 7.8], [4.658, 2.69, 7.809], [1.554, 2.682, 9.647], [0.01, 0.008, 9.647], [3.097, 0.008, 9.647], [4.659, 2.692, 9.67], [1.553, 0.899, 10.388], [4.658, 0.901, 10.387], [6.209, 3.587, 10.387], [3.108, 3.587, 10.389], [7.765, 4.482, 11.901], [3.063, 1.765, 12.106], [6.253, 1.77, 12.106], [4.66, 4.532, 12.107], [1.551, 0.894, 13.439], [7.763, 2.699, 14.605], [3.108, 0.0, 14.613], [6.203, -0.0, 14.612], [4.658, 2.69, 14.708], [1.55, 0.897, 17.34], [6.201, 3.584, 17.322], [4.653, 0.91, 17.325], [3.107, 3.582, 17.323], [4.657, 2.692, 19.956], [3.095, 0.008, 19.962], [7.76, 2.682, 19.963], [6.217, 0.008, 19.965], [1.55, 0.898, 22.601], [6.2, 3.585, 22.595], [4.653, 0.909, 22.594], [3.109, 3.581, 22.597]]}, "structure_relaxed_in_r2scan": {"lattice_angstrom": [[6.212, 0.0, 0.0], [3.106, 5.38, 0.0], [3.087, 0.013, 40.896]], "species": ["In", "Sc", "Sc", "Sc", "In", "Sc", "Sc", "Sc", "N", "Al", "Al", "Al", "Al", "N", "N", "N", "N", "Al", "Al", "Al", "Al", "N", "N", "N", "N", "Al", "Al", "Al", "Al", "N", "N", "N", "N", "Al", "Al", "Al", "Al", "N", "N", "N", "N", "Al", "Al", "Al", "Al", "N", "N", "N", "N", "Al", "Al", "Al", "Al", "N", "N", "N", "N", "Al", "Al", "Al", "Al", "N", "N", "N", "N", "Al", "Al", "Al", "Al", "N", "N", "N", "N", "Al", "Al", "Al", "Al", "N", "N", "N", "N", "Sc", "Sc", "Sc", "Sc", "N", "Sc", "Sc", "Sc", "In", "In", "Sc", "Sc", "Sc", "In", "Sc", "Sc", "Sc", "In", "Sc", "Sc", "Sc"], "cartesian_positions_angstrom": [[1.568, 2.68, -15.681], [6.243, 5.378, -15.652], [3.108, 5.378, -15.658], [4.674, 2.665, -15.652], [4.668, 0.888, -13.023], [1.561, 0.856, -12.906], [6.184, 3.599, -12.896], [3.143, 3.598, -12.9], [1.558, 2.682, -12.077], [6.194, 5.368, -10.311], [4.66, 2.71, -10.312], [6.23, -0.011, -10.312], [1.555, 2.687, -10.222], [3.103, 3.584, -9.664], [6.218, 3.582, -9.664], [1.553, 0.899, -9.663], [4.659, 0.896, -9.688], [3.11, 3.587, -7.767], [6.21, 3.587, -7.767], [1.554, 0.892, -7.766], [4.66, 0.896, -7.79], [7.766, 2.689, -7.169], [3.105, 5.38, -7.17], [4.66, 2.687, -7.17], [6.214, 5.379, -7.17], [-0.001, 0.0, -5.277], [7.765, 2.689, -5.275], [6.213, 5.38, -5.277], [4.659, 2.688, -5.277], [4.659, 0.896, -4.673], [6.212, 3.586, -4.674], [1.553, 0.896, -4.674], [3.107, 3.586, -4.674], [4.659, 0.897, -2.781], [6.212, 3.586, -2.781], [1.553, 0.897, -2.781], [3.106, 3.586, -2.781], [0.0, 0.0, -2.193], [7.765, 2.69, -2.193], [6.212, 5.38, -2.193], [4.659, 2.69, -2.193], [0.0, 0.0, -0.294], [7.765, 2.69, -0.294], [6.212, 5.38, -0.294], [4.659, 2.69, -0.294], [4.659, 0.897, 0.294], [6.212, 3.586, 0.294], [1.553, 0.897, 0.294], [3.106, 3.586, 0.294], [4.659, 0.897, 2.193], [6.212, 3.586, 2.193], [1.553, 0.897, 2.193], [3.106, 3.586, 2.193], [0.0, 0.0, 2.781], [7.765, 2.69, 2.781], [6.212, 5.38, 2.781], [4.659, 2.69, 2.781], [-0.001, 0.0, 4.676], [7.765, 2.691, 4.676], [6.212, 5.38, 4.676], [4.659, 2.69, 4.678], [4.659, 0.896, 5.28], [6.212, 3.587, 5.28], [1.553, 0.897, 5.278], [3.105, 3.587, 5.28], [1.553, 0.897, 7.17], [6.211, 3.587, 7.177], [4.659, 0.898, 7.177], [3.106, 3.587, 7.177], [0.002, 0.002, 7.775], [1.553, 2.688, 7.774], [3.104, 0.002, 7.774], [4.659, 2.691, 7.767], [1.553, 2.68, 9.664], [0.01, 0.007, 9.665], [3.097, 0.006, 9.664], [4.659, 2.691, 9.661], [1.554, 0.898, 10.336], [4.659, 0.904, 10.305], [6.206, 3.584, 10.306], [3.111, 3.584, 10.305], [7.765, 4.484, 11.902], [3.054, 1.763, 12.074], [6.26, 1.765, 12.076], [4.658, 4.54, 12.076], [1.553, 0.896, 13.419], [7.764, 2.688, 14.591], [3.103, 0.002, 14.593], [6.217, 0.005, 14.598], [4.658, 2.69, 14.66], [1.548, 0.896, 17.319], [6.189, 3.576, 17.303], [4.652, 0.916, 17.306], [3.116, 3.574, 17.306], [4.658, 2.692, 19.944], [3.088, 0.012, 19.946], [7.763, 2.672, 19.947], [6.228, 0.012, 19.945], [1.548, 0.898, 22.595], [6.189, 3.578, 22.59], [4.654, 0.917, 22.588], [3.118, 3.577, 22.59]]}}], "notes_on_the_results": {"notes": ["in cell 1 one or more of the contact's atoms have at least four N neighbours, as in their nitride, which the mixed layer's thickness can miss; the barrier is that of this reacted interface", "in its cell the two crystals have mixed, so the interface isn't abrupt: the barrier there is that of the mixed layer found, and not of the contact's own crystal and face, and the interface energy includes the heat of that reaction, as far as this thin cell and short search let it go", "the search could add or remove atoms at the chemical potentials given, as if from a reservoir, and the interface energy includes what that gained; had the two crystals been their only source, with pure elements left over, the same cells would give 0.66 J/m², or less if those elements reacted in turn"]}, "run_times": ["structure search with the learned potential PET-MAD, 2 runs (88 to 102 atoms): 411 to 418 s each on 16 vCPUs (AMD EPYC).", "r²SCAN relaxation in our DFT code (102 atoms): 217 s on 16 vCPUs (Intel Xeon).", "r²SCAN single point in our DFT code (102 atoms): 574 s on 16 vCPUs (Intel Xeon)."]}